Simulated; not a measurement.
{"formula": "Na6ZnF8", "space_group": "Fm-3m", "property": "band gap under pressure", "method": {"name": "r²SCAN, from cells of slightly less and more volume with the shape and atoms relaxed, at 0 K", "program": "dft", "known_error": "In our tests of r²SCAN on nine mostly stiff crystals without moments, the gap's dE/d ln V was on average 1.0 eV from the measured one and its dE/dP 7 meV per GPa, though a soft crystal's error per GPa can be many times that."}, "notes": ["The remaining notes are on the crystal's structure and ground state.", "The gap of a halide in r²SCAN is typically 25 to 35% too narrow, by our tests."], "structure": {"cell": {"a": 9.162}, "sites": [["Na", "24d", 0, 0.25, 0.25], ["Zn", "4a", 0, 0, 0], ["F", "8c", 0.25, 0.25, 0.25], ["F", "24e", 0.2223, 0, 0]], "relaxed_in": "r²SCAN", "starting_structure": "a calculated one, made by putting other elements into a structure from the Materials Project or the Crystallography Open Database and relaxing it with the learned potential PET-OMat"}, "values": {"gap_slope_with_pressure_meV_per_GPa": 72.2, "gap_slope_with_log_volume_eV": -3.48, "least_direct_gap_slope_with_log_volume_eV": -3.49, "hydrostatic_bulk_modulus_GPa": 48.3}, "ground_state": {"method": "r²SCAN", "program": "dft", "energy_above_hull_meV_per_atom": 2, "band_gap_eV": 5.76, "magnetic_order": "none"}, "notes_on_the_results": {"notes": ["With 2% less and more volume (steps of 0.02 in ln V), and the shape and atoms relaxed, the pressure changes by +1.01 and −0.92 GPa, which is a bulk modulus of 48.3 GPa.", "The r²SCAN gap changes by +70 meV when squeezed and by −69 meV when stretched, so dE/d ln V is −3.48 eV and dE/dP is 72.2 meV per GPa.", "The gap stays direct, so the least direct gap has nearly the same slope."]}, "run_times": {"this_property": ["r²SCAN relaxation in a fixed cell, 2 runs (15 atoms, 6×6×6 k-mesh): 4 s (1 step) and 11 s (3 steps) on 16 vCPUs (Intel Xeon).", "r²SCAN relaxation in a fixed cell (15 atoms, 6×6×6 k-mesh, 3 steps): 17 s on 4 vCPUs (Intel Xeon).", "r²SCAN single point with band energies, 3 runs (15 atoms, 4×4×4 k-mesh, bands at 22 k-points): 7 to 8 s each on 4 vCPUs (Intel Xeon), summing to 22 s.", "Together these used 6.6 vCPU-minutes."]}}